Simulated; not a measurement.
{"formula": "BaTiO3", "space_group": "Pm-3m", "property": "relaxed structure and ground state", "method": {"name": "LAK", "program": "VASP 6.6.1", "in_general": "The crystal is relaxed with density functional theory in VASP, a plane-wave PAW code, using LAK, a meta-GGA functional, with spin. DFT starts from a learned potential's guess (PET-MAD or PET-OMat) where that lies near the starting structure, and from the starting structure too where the guess goes far. A few collinear magnetic orders are tried wherever a moment survives, and the relaxation keeps the starting symmetry unless such an order lowers it. All this is at 0 K, for perfectly ordered crystals, without zero-point energy, spin–orbit coupling, a Hubbard U or long-range dispersion forces. VASP gives the energies, forces and stresses, and our own optimiser moves the atoms and the cell, with the stress corrected for the finite cutoff."}, "structure": {"cell": {"a": 4.029}, "sites": [["Ba", "1a", 0, 0, 0], ["Ti", "1b", 0.5, 0.5, 0.5], ["O", "3c", 0, 0.5, 0.5]], "relaxed_in": "LAK", "starting_structure": "a calculated one from the Materials Project", "before_relaxation": {"space_group": "Pm-3m", "cell": {"a": 3.993}, "sites": [["Ba", "1a", 0, 0, 0], ["Ti", "1b", 0.5, 0.5, 0.5], ["O", "3c", 0, 0.5, 0.5]]}}, "values": {"volume_Å3_per_atom": 13.08, "density_g_per_cm3": 5.92, "formation_energy_eV_per_atom": -3.393, "band_gap_eV": 2.22, "least_direct_gap_eV": 2.38, "magnetic_order": "none"}, "measured": ["Measured at 298 K, in space group P4mm: a = 3.990 Å and c = 4.023 Å (Aimi et al., Journal of the Ceramic Society of Japan, 2020; COD 1559964). The relaxed volume is 2.1% larger. The relaxed crystal is more symmetric than the measured one: its cell's shape differs by strains of up to 0.6%, and its atoms are displaced by up to 0.11 Å."], "notes_on_the_results": {"notes": ["Relaxed BaTiO₃: space group Pm-3m, 5 atoms in the primitive cell, 13.08 Å³ per atom, 5.92 g/cm³", "Neighbours: Ba has 12 O at 2.85 Å [BaO₁₂ cuboctahedron]. Ti has 6 O at 2.01 Å [TiO₆ octahedron]. O has 2 Ti at 2.01 Å (180° apart) and 4 Ba at 2.85 Å. The shortest Ba–Ti distance is 3.49 Å.", "Formation energy: −3.393 eV per atom, from bcc Ba (space group Im-3m), ω-Ti (space group P6/mmm, ferrimagnetic in LAK, unlike the real metal; LAK puts this form 16 meV per atom lower than hcp Ti) and O₂ molecules.", "Magnetism: no moments survive from a start with parallel spins.", "Band gap (LAK): 2.22 eV, indirect, from R to Γ. The least direct gap is 2.38 eV, at Γ."]}, "run_times": {"this_calculation": ["The learned potential PET-MAD, first guess at the structure, which DFT may not use (5 atoms): 10 s on 4 vCPUs (AMD EPYC).", "VASP, LAK single point, 2 runs (5 atoms): 46 s (5×5×5 k-mesh, spin-polarised, light settings) and 51 s (500 k-points) on 4 vCPUs (AMD EPYC).", "The learned potential PET-OMat, finite-difference Hessian to precondition DFT's relaxation (5 atoms): 8 s on 4 vCPUs (AMD EPYC).", "VASP, LAK relaxation (5 atoms, 5×5×5 k-mesh, 3 steps): 85 s on 4 vCPUs (AMD EPYC).", "VASP, LAK single point with band energies (5 atoms, 128 k-points, bands at 49 k-points): 1.8 min on 4 vCPUs (AMD EPYC).", "Together these used 20 vCPU-minutes."]}}